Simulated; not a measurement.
{"formula": "TmCrO3", "space_group": "Pnma", "property": "magnetic ground state among collinear orders", "method": {"name": "r²SCAN+U (U = 1 eV on Cr)", "program": "our DFT code", "known_error": "On oxides and halides with a U in our tests, it told rightly whether a magnet has a net moment or is an antiferromagnet in 158 of 184, missed measured ordered moments by 0.3 μB on average, and gave an order to 10 of 11 that really have none. Its competing phases and elements may have used one too. Put on one zero, their energies agreed within 0.13 meV per atom in nine of ten, but about one magnetic run in fifty ended in another state."}, "notes": ["The moments are spins alone, and a site's is that within a sphere whose radius is about 0.4 of its atom's shortest bond.", "Tm is calculated as trivalent, with its 4f electrons held in the core, so their moment and levels are left out. Its PAW file is pslibrary's, regenerated with an added f projector that was set by agreement with VASP.", "Tm's empty 4f level may really lie below the conduction band, and narrow the gap.", "In our tests on oxides, the gap in r²SCAN with a U missed measured ones by 0.5 eV on average, and was about as often too wide as too narrow."], "caution": "Some of these results are doubtful; see the notes after them.", "structure": {"cell": {"a": 5.503, "b": 7.476, "c": 5.169}, "sites": [["Tm", "4c", 0.072, 0.25, 0.4791], ["Cr", "4a", 0, 0, 0], ["O", "4c", 0.4578, 0.25, 0.6168], ["O", "8d", 0.1955, 0.5589, 0.6896]], "relaxed_in": "r²SCAN+U (U = 1 eV on Cr)", "starting_structure": "a calculated one from the Materials Project"}, "values": {"magnetic_order_without_4f_moments": "antiferromagnetic", "kind_of_order_is_decided_in_this_method": true, "net_moment_without_4f_moments_μB_per_formula_unit": 0.0, "site_moments_without_4f_moments_μB": {"Cr": [2.37, -2.37]}, "list_of_orders": [{"order": "the ground state's order (spins opposed in all of the Cr–Cr pairs at 3.74 Å, all at 3.78 Å and none at 5.17 Å)", "energy_meV_per_magnetic_atom": -18.9}, {"order": "spins opposed in half of the Cr–Cr pairs at 3.74 Å, all at 3.78 Å and none at 5.17 Å", "energy_meV_per_magnetic_atom": -17.3}, {"order": "spins opposed in none of the Cr–Cr pairs at 3.74 Å, all at 3.78 Å and none at 5.17 Å", "energy_meV_per_magnetic_atom": -16.1}, {"order": "spins opposed in all of the Cr–Cr pairs at 3.74 Å, half at 3.78 Å and all at 5.17 Å", "energy_meV_per_magnetic_atom": -11.5}, {"order": "parallel spins", "energy_meV_per_magnetic_atom": 0}]}, "measured": ["The measured magnetic order of its Cr atoms is antiferromagnetic, with Cr in a canted G-type pattern, at 3.5 K, by neutron diffraction, on a powder (Sharma et al., arXiv:2511.07579, 2025).", "A real order can be non-collinear, or repeat over a longer distance than any of the few arrangements that are calculated."], "ground_state": {"method": "r²SCAN+U", "program": "our DFT code", "energy_above_hull_meV_per_atom": 0}, "notes_on_the_results": {"notes": ["By their coarse meshes of k-points, the list's energies can be several meV off.", "Learned potentials relaxed some other structures of this formula and put them higher, and DFT didn't calculate them, so one may still be lower.", "Spins are opposed in all of the Cr–Cr pairs at 3.74 Å and in all at 3.78 Å. The spins form alternating (110) layers, 2.2 Å apart. The pairs that O bridges at over 140° are Cr–O–Cr at 3.74 Å (142°) and 3.78 Å (144°), all opposed.", "This is the lowest state found from 18 collinear starts. The list's distances and energies, per Cr, are from rougher runs with fewer k-points, on the structure relaxed from parallel spins. With the two compared states relaxed and with the full k-points, this state lies 20 meV per Cr below parallel spins. The list leaves out further states, from −11.5 up."]}}